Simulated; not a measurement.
{"formula": "Fe4CoNi7", "space_group": "P-1", "property": "magnetic ground state among collinear orders", "method": {"name": "r²SCAN", "program": "dft", "known_error": "On metals of V to Ni other than oxides and halides in our tests, it told rightly whether a magnet has a net moment or is an antiferromagnet in 82 of 96, made strong magnets' net moments 14% too large on average, and gave moments to 13 of 22 that have no magnetic order. Its competing phases and elements may have used any of our builds. Put on one zero, their energies agreed within 0.13 meV per atom in nine of ten, but about one magnetic run in fifty ended in another state."}, "notes": ["The moments are spins alone, and a site's is that within a sphere whose radius is about 0.4 of its atom's shortest bond.", "A label such as Fe1 counts that element's sites, in the structure's order.", "Moments that are too large can reverse the polarisation's sign, as they do in iron.", "r²SCAN puts the magnetic metals Cr, Fe and Co too low in energy beside many of their compounds, so one that has been made can seem unstable, most of all where that element is among its competing phases.", "In our tests r²SCAN made most magnetic metals' net moments too large, a few by over half. A weak moment can be several times too large, and even a large one may not be real."], "caution": "Some of these results are doubtful; see the notes after them.", "values": {"magnetic_order": "ferromagnetic", "kind_of_order_is_decided_in_this_method": true, "net_moment_μB_per_formula_unit": 18.46, "magnetisation_T": 1.63, "site_moments_μB": {"Fe1": 3.04, "Fe2": 3.01, "Co": 2.0, "Ni1": 0.78, "Ni2": 0.77, "Ni3": 0.77, "Ni4": 0.76}, "spin_polarisation_at_fermi_level_percent": -55, "list_of_orders": [{"order": "parallel spins", "energy_meV_per_magnetic_atom": 0}, {"order": "Co opposed to Fe (spins opposed in all of the Co–Fe2 pairs at 2.45 Å, none of the Fe1–Fe2 pairs at 2.54 Å, none of the Fe2–Fe2 pairs at 2.54 Å and none of the Fe1–Fe1 pairs at 2.56 Å) (1.5 μB on Co)", "energy_meV_per_magnetic_atom": 75}, {"order": "spins opposed in none of the Co–Fe2 pairs at 2.45 Å, none of the Fe1–Fe2 pairs at 2.54 Å, all of the Fe2–Fe2 pairs at 2.54 Å and all of the Fe1–Fe1 pairs at 2.56 Å", "energy_meV_per_magnetic_atom": 84}]}, "structure": {"cell": {"a": 4.363, "b": 4.969, "c": 6.536, "alpha": 100.33, "beta": 108.23, "gamma": 90.53}, "sites": [["Fe", "2i", 0.1801, 0.4236, 0.6719], ["Fe", "2i", 0.3218, 0.8397, 0.3288], ["Co", "1a", 0, 0, 0], ["Ni", "1c", 0, 0.5, 0], ["Ni", "2i", 0.1692, 0.9171, 0.6639], ["Ni", "2i", 0.3274, 0.3364, 0.3349], ["Ni", "2i", 0.4972, 0.2469, 0.9984]], "relaxed_in": "r²SCAN", "starting_structure": "a calculated one from the Alexandria database"}, "ground_state": {"method": "r²SCAN", "program": "dft", "energy_above_hull_meV_per_atom": 82}, "notes_on_the_results": {"notes": ["By their coarse meshes of k-points, the list's energies can be several meV off.", "The polarisation is averaged over about 0.1 eV, and is negative since it favours the minority spin.", "This is the lowest state found from 38 collinear starts. The list's distances and energies, per Fe or Co or Ni atom, are from rougher runs with fewer k-points, on the structure relaxed from parallel spins. The list leaves out further states, from +96 up."]}}